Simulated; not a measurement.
{"property": "adsorption energy", "adsorbate": "AlEt3", "adsorbate_name": "triethylaluminium", "adsorbate_formula": "C6H15Al", "surface": "bare Ru(0001)", "series": ["Adsorption of compounds of Al on bare Ru(0001), changing the ligands", "Adsorption of AlEt3 on the close-packed faces of bare metals, changing the metal", "Adsorption of AlEt3 on the metals, nitrides and oxides that meet in selective deposition, changing the surface", "Adsorption of AlEt3 on Ru(0001), changing how the surface is ended"], "definition": "The energy of the slab with one adsorbate, less those of the relaxed clean slab and the free adsorbate, so that a negative one means binding. It has no zero-point, thermal or spin–orbit term.", "method": "Plane-wave PAW DFT, with a dipole correction and Gaussian smearing of 0.2 eV, extrapolated to none. r²SCAN+rVV10 relaxed the slabs at a cutoff of 570 eV with a shifted 2×2 mesh, and their energies are single points with a shifted 3×3 mesh. rev-vdW-DF2 and vdW-DF2 each relaxed the lowest structure and its references again, with no search of its own (so a looser form may be lower in it) and with the slab scaled to its own lattice, at 510 eV (570 for vdW-DF2). The free adsorbate is in a box, at Γ with 0.01 eV of smearing, relaxed from a conformer that the learned potential OrbMol chose. The DFT code's cutoffs are the middle of a smooth edge, and its single points have its search for lower electronic states. The slab's runs have no spin.", "slab": "The slab was cut from the bulk crystal, with 4 atomic layers. The lowest 2 are held at the bulk's places. Its cell has 64 Ru, and one adsorbate on one side, which is 0.99 per nm².", "search": "The learned potential PET-MAD with D3 and another learned potential proposed poses from 240 starts and 48 further moves. DFT took a few steps in 10 trials, and went on to relax 2. The search was for the whole molecule, and didn't look for its reactions, whose products may lie much lower. Starts were put in contact, so a barrier may lie between the gas and a structure here.", "known_errors": "Against 16 measured energies of NH₃ and small organic molecules on Cu, Ag, Au and Pt, r²SCAN+rVV10 failed our check. It missed them by 0.22 eV on average (31% of their mean), always binding too strongly, and changes between like cases by 0.22 eV (42%). The other methods' errors in the energies were 11% in rev-vdW-DF2, 34% in vdW-DF2 and 55% in RPBE (4 cases). None of those adsorbates had Al. Against the RPA on its own structures, on Cu, Ru, Mo and TiN, r²SCAN+rVV10 bound molecules more strongly by 0.42 eV on average (44%, in 38 cases), and atoms and radicals by 0.45 eV (12%, in 17). rev-vdW-DF2 did so by 21% and 13%. In 70 random cases, two searches that were at least as thorough as this one differed by over 0.05 eV in five (by up to 1.2 eV, or about 50%), and in a sixth only one of them found a minimum with the molecule whole. So a lower structure is missed in a few per cent or more. In 25 cases, 1.3 to 2 times the area moved the energy by 0.02 eV on average (1%), and 0.19 at most. On ten metallic faces two more held layers moved CO's and O's energies by 0.06 eV on average (2%), and by 0.13 at most.", "notes": ["The energies count from a single molecule, but its vapour can be largely dimers or larger clusters, from which it would bind less strongly."], "doubts": ["Some of these results are doubtful; see the notes after them."], "adsorption_energy_eV": {"r²SCAN+rVV10": -2.96, "rev-vdW-DF2": null, "vdW-DF2": -1.12}, "why_null": {"rev-vdW-DF2": "It didn't keep this form in that functional. It is split into C2H5Al (bonded to the surface's Ru) and 2 × C2H5 (bonded to the surface's Ru). Within the adsorbate 2 Al–C bonds opened."}, "agreement": "The 2 functionals agree on the sign. They span 1.84 eV, or 62% of r²SCAN+rVV10's value.", "in_r²SCAN+rVV10": {"geometry": {"about": "A bond here is a distance within 0.4 Å of the sum of two covalent radii, or 0.3 Å with H.", "binding": "Its Al is bonded to 3 Ru of the surface; 2 of its C are each bonded to 1 Ru of the surface; 1 of its H is bonded to 1 Ru of the surface.", "bonds_to_the_surface": {"adsorbate Al (which had bonds to 3 C) to surface Ru": {"ang": [2.52, 2.52, 2.55], "bond_index_ICOBI": [0.32, 0.42, 0.31]}, "adsorbate C (which had bonds to 1 C, 2 H and 1 Al) to surface Ru": {"ang": [2.24, 2.25], "bond_index_ICOBI": [0.46, 0.44]}, "adsorbate H (which had bonds to 1 C) to surface Ru": {"ang": [2.04], "bond_index_ICOBI": [0.06]}}, "height_of_its_lowest_Al_over_the_outermost_Ru_ang": 1.98, "its_most_changed_bonds_free_and_adsorbed_ang": {"Al–C": [[1.963, 2.342], [1.963, 2.291], [1.963, 1.981]], "C–H": [[1.094, 1.122], [1.092, 1.11], [1.098, 1.114], [1.099, 1.112]], "C–C": [[1.534, 1.521], [1.534, 1.524], [1.534, 1.533]]}, "angles_free_and_adsorbed_deg": {"at its bonded Al": [[119.9, 120.0, 120.1], [101.8, 102.1, 105.1]]}, "largest_move_in_the_slab_but_for_H_ang": {"Ru": 0.13}, "shortest_distance_to_its_periodic_images_ang": 3.99}, "parts_of_the_energy_eV": {"straining_the_slab": 0.27, "straining_the_adsorbate": 3.3, "between_its_periodic_images_without_the_slab": -0.02, "joining_the_two_in_those_shapes": -6.51}, "rVV10's_term_within_the_whole_eV": -0.91, "bader_charges_e": {"net_on_the_adsorbate's_atoms": 0.53, "at_its_closest_bonds_before_and_after": {"adsorbate Al (which had bonds to 3 C)": [2.32, 2.2], "adsorbate C (which had bonds to 1 C, 2 H and 1 Al)": [-0.7, -0.38], "adsorbate H (which had bonds to 1 C)": [-0.03, -0.05], "surface Ru": [-0.06, -0.16]}}, "dipole_of_the_free_adsorbate_debye": 0.01, "work_function_clean_and_covered_eV": [5.15, 4.09], "d_band_centre_of_the_clean_site_from_the_fermi_level_eV": {"Ru": -1.59}, "other_relaxed_structures": [{"binding": "Its Al is bonded to 3 Ru of the surface; 2 of its C are each bonded to 1 Ru of the surface; 1 of its H is bonded to 1 Ru of the surface.", "closest_bonds": ["adsorbate Al (which had bonds to 3 C) to surface Ru, 2.52 Å", "adsorbate Al (which had bonds to 3 C) to surface Ru, 2.53 Å"], "energy_from_the_same_zero_eV": -2.92}], "structure": {"about": "In Å, from the slab's nearest atom, with z along the outward normal.", "cell_ang": [[10.788, 0.0, 0.0], [-5.394, 9.343, 0.0], [0.0, 0.0, 27.0]], "adsorbate": ["Al -4.20 0.75 1.99", "C -4.96 3.73 2.86", "C -3.78 2.99 2.25", "H -4.72 4.15 3.84", "H -5.25 4.60 2.24", "H -5.85 3.10 2.95", "H -3.33 2.35 3.04", "H -2.93 3.69 2.12", "C -5.35 -1.19 3.88", "C -5.12 0.31 3.68", "H -4.42 -1.76 3.85", "H -5.83 -1.41 4.83", "H -5.99 -1.60 3.08", "H -6.09 0.83 3.67", "H -4.57 0.73 4.54", "C -0.80 0.35 2.66", "C -2.12 -0.30 2.28", "H -0.81 1.44 2.60", "H -0.48 0.06 3.67", "H 0.07 -0.01 2.04", "H -2.79 -0.13 3.15", "H -2.03 -1.39 2.32"], "nearest_atoms_of_the_slab": ["Ru 0.00 0.00 0.00", "Ru -5.42 4.68 0.01", "Ru -2.65 -0.03 0.11", "Ru -4.04 2.40 0.09", "Ru -2.68 4.67 -0.01", "Ru -5.48 -0.06 -0.02", "Ru -1.37 -2.36 -0.01", "Ru -1.33 2.36 -0.02", "Ru -6.77 2.32 -0.01", "Ru -4.07 -2.36 -0.01", "Ru -6.75 -2.32 0.00", "Ru 2.71 0.00 -0.01", "Ru 1.35 -2.34 -0.01", "Ru 1.36 2.35 -0.01", "Ru -8.11 4.67 -0.01", "Ru -0.01 4.67 -0.01"]}}, "as_the_other_functionals_relaxed_it": {"vdW-DF2": {"lattice_longer_by_percent": 3.6, "binding": "Its Al is bonded to 3 Ru of the surface; 2 of its C are each bonded to 1 Ru of the surface.", "bond_from_its_Al_to_Ru_ang": 2.59}}, "orbital_levels_from_the_vacuum_eV": {"about": "An empty level within 1.2 eV of the vacuum is left out.", "r²SCAN+rVV10": {"free_adsorbate": {"highest_filled": -5.91}}}, "notes_on_the_results": {"doubts": ["It counts as whole, but has 1 Al–C bond stretched by over 18%, and so has gone part of the way to a reaction."]}, "runs_below": "They are those on the slab with its adsorbate, and any that ran out of memory. The references' had like inputs, and are left out with their warnings. The first steps were stopped after six on purpose, which the DFT code can call a failure.", "run_times": ["relaxations with a learned potential, and not DFT (86 atoms): 54 s on one shared H100.", "search for poses with the learned potential PET-MAD-S 1.6.0 and D3 (86 atoms): 1,458 s on 16 vCPUs (AMD EPYC).", "r²SCAN+rVV10 first steps from several poses in the DFT code, 3 runs (86 atoms): 503 to 1,151 s each on 8 vCPUs (AMD EPYC).", "r²SCAN+rVV10 relaxation, 2 runs (86 atoms): 206 to 541 s each on 8 vCPUs (Intel Xeon).", "r²SCAN+rVV10 single point, 2 runs (86 atoms): 912 to 1,258 s each on 8 vCPUs (Intel Xeon).", "rev-vdW-DF2 relaxation (86 atoms): 440 s on 8 vCPUs (Intel Xeon).", "rev-vdW-DF2 single point (86 atoms): 138 s on 8 vCPUs (AMD EPYC).", "vdW-DF2 relaxation (86 atoms): 447 s on 8 vCPUs (Intel Xeon).", "vdW-DF2 single point (86 atoms): 132 s on 8 vCPUs (AMD EPYC)."]}